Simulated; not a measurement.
{"formula": "C2H5N9O", "space_group": "P2_1/c", "property": "electric field gradients and quadrupole couplings", "method": {"name": "r²SCAN+rVV10", "program": "dft", "known_error": "In our tests on 74 crystals, 83 quadrupole couplings of various elements lay typically 10% from the measured ones, and within 25% four times in five, though small ones can be far off."}, "notes": ["The gradients are for atoms at rest. Vzz is the tensor's principal value of largest size. A coupling is the size of eQVzz/h, for the isotope's tabulated quadrupole moment Q (Stone, IAEA, INDC(NDS)-0833, 2021). A site's number counts its element's sites in the structure's order.", "Our tests had no ²H, and no ¹⁴N in a molecule. Where water or a CH₃, NH₃ or NH₄ group turns, a measured coupling is an average, and can be far smaller.", "The remaining notes are on the crystal's structure and ground state.", "In a crystal of molecules, the gap in r²SCAN+rVV10 was typically 35 to 45% narrower than by G₀W₀ in our tests."], "caution": "Some of these results are doubtful; see the notes after them.", "values": {"sites": {"C1": {"Vzz_1e21_V_per_m2": -1.26, "asymmetry": 0.2}, "C2": {"Vzz_1e21_V_per_m2": -1.18, "asymmetry": 0.24}, "H1": {"Vzz_1e21_V_per_m2": 2.41, "asymmetry": 0.31, "isotope": "2H", "quadrupole_coupling_size_MHz": 0.166, "highest_NQR_line_MHz": 0.138}, "H2": {"Vzz_1e21_V_per_m2": 3.5, "asymmetry": 0.12, "isotope": "2H", "quadrupole_coupling_size_MHz": 0.242, "highest_NQR_line_MHz": 0.188}, "H3": {"Vzz_1e21_V_per_m2": 3.45, "asymmetry": 0.11, "isotope": "2H", "quadrupole_coupling_size_MHz": 0.238, "highest_NQR_line_MHz": 0.185}, "H4": {"Vzz_1e21_V_per_m2": 1.47, "asymmetry": 0.34, "isotope": "2H", "quadrupole_coupling_size_MHz": 0.102, "highest_NQR_line_MHz": 0.085}, "H5": {"Vzz_1e21_V_per_m2": 2.61, "asymmetry": 0.14, "isotope": "2H", "quadrupole_coupling_size_MHz": 0.18, "highest_NQR_line_MHz": 0.141}, "O": {"Vzz_1e21_V_per_m2": -13.2, "asymmetry": 0.79, "isotope": "17O", "quadrupole_coupling_size_MHz": 8.15, "highest_NQR_line_MHz": 2.23}, "N1": {"Vzz_1e21_V_per_m2": 7.0, "asymmetry": 0.95, "Vzz_axis": "at 47° to its shortest bond (to C)", "isotope": "14N", "quadrupole_coupling_size_MHz": 3.46, "highest_NQR_line_MHz": 3.42}, "N2": {"Vzz_1e21_V_per_m2": -8.95, "asymmetry": 0.5, "Vzz_axis": "at 53° to its shortest bond (to N)", "isotope": "14N", "quadrupole_coupling_size_MHz": 4.42, "highest_NQR_line_MHz": 3.87}, "N3": {"Vzz_1e21_V_per_m2": -8.66, "asymmetry": 0.79, "Vzz_axis": "at 45° to its shortest bond (to N)", "isotope": "14N", "quadrupole_coupling_size_MHz": 4.28, "highest_NQR_line_MHz": 4.05}, "N4": {"Vzz_1e21_V_per_m2": -9.06, "asymmetry": 0.53, "Vzz_axis": "at 88° to the line to its nearest atom, an H", "isotope": "14N", "quadrupole_coupling_size_MHz": 4.48, "highest_NQR_line_MHz": 3.95}, "N5": {"Vzz_1e21_V_per_m2": 5.76, "asymmetry": 0.98, "isotope": "14N", "quadrupole_coupling_size_MHz": 2.85, "highest_NQR_line_MHz": 2.83}, "N6": {"Vzz_1e21_V_per_m2": 6.04, "asymmetry": 0.6, "Vzz_axis": "at 81° to the line to its nearest atom, an H", "isotope": "14N", "quadrupole_coupling_size_MHz": 2.98, "highest_NQR_line_MHz": 2.68}, "N7": {"Vzz_1e21_V_per_m2": -7.79, "asymmetry": 0.81, "Vzz_axis": "at 42° to its shortest bond (to C)", "isotope": "14N", "quadrupole_coupling_size_MHz": 3.85, "highest_NQR_line_MHz": 3.67}, "N8": {"Vzz_1e21_V_per_m2": -8.88, "asymmetry": 0.5, "Vzz_axis": "at 54° to its shortest bond (to N)", "isotope": "14N", "quadrupole_coupling_size_MHz": 4.39, "highest_NQR_line_MHz": 3.84}, "N9": {"Vzz_1e21_V_per_m2": -8.26, "asymmetry": 0.83, "Vzz_axis": "at 47° to its shortest bond (to N)", "isotope": "14N", "quadrupole_coupling_size_MHz": 4.08, "highest_NQR_line_MHz": 3.91}}}, "structure": {"cell": {"a": 9.255, "b": 10.466, "c": 6.559, "beta": 90.31}, "sites": [["C", "4e", 0.1594, 0.1317, 0.4359], ["C", "4e", 0.3307, 0.5236, 0.8289], ["H", "4e", 0.1235, 0.561, 0.9372], ["H", "4e", 0.1368, 0.6413, 0.3759], ["H", "4e", 0.2851, 0.5689, 0.3211], ["H", "4e", 0.3136, 0.7324, 0.8007], ["H", "4e", 0.3432, 0.2502, 0.3563], ["O", "4e", 0.2265, 0.6456, 0.2981], ["N", "4e", 0.0305, 0.1664, 0.5048], ["N", "4e", 0.0337, 0.2049, 1.0128], ["N", "4e", 0.1562, 0.1603, 0.955], ["N", "4e", 0.1982, 0.0093, 0.3995], ["N", "4e", 0.2382, 0.2376, 0.406], ["N", "4e", 0.3722, 0.6437, 0.7903], ["N", "4e", 0.4383, 0.056, 0.2877], ["N", "4e", 0.454, 0.0198, 0.7773], ["N", "4e", 0.4914, 0.1382, 0.7767]], "relaxed_in": "r²SCAN+rVV10", "starting_structure": "a measured one from the Crystallography Open Database"}, "ground_state": {"method": "r²SCAN+rVV10", "program": "dft", "energy_above_hull_meV_per_atom": 263, "magnetic_order": "none"}, "notes_on_the_results": {"notes": ["By Löwdin's projections, N2's p orbital along the axis of Vzz holds 1.46 electrons, and the two across it 1.06 each on average; N4's p orbital along the axis of Vzz holds 1.62 electrons, and the two across it 1.24 each on average; N8's p orbital along the axis of Vzz holds 1.46 electrons, and the two across it 1.07 each on average. These counts move charge from anions to cations, so they compare only between sites with like neighbours, and to about 0.03 electron. In our tests such counts followed large changes of a gradient, but not always those of about 10%.", "Where the asymmetry is near 1, Vzz's sign and axis say little.", "The remaining notes are on the crystal's structure and ground state.", "Its volume ends 5% smaller than in the measured structure from which it began. The calculation leaves out thermal and zero-point expansion."]}, "run_times": {"this_property": ["r²SCAN+rVV10 single point with electric field gradients (68 atoms, 60 k-points): 41 s on 16 vCPUs (Intel Xeon).", "r²SCAN+rVV10 single point (68 atoms, 60 k-points): 51 s on 16 vCPUs (Intel Xeon).", "Together these used 25 vCPU-minutes."]}}